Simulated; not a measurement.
{"formula": "Ti2VSn", "space_group": "Ama2", "property": "Bader charges", "method": {"name": "r²SCAN, with Bader's analysis of the density", "program": "our DFT code", "known_error": "In our tests on over 100 crystals, our DFT code's and VASP's mean charges of an element differed by 0.01 e in the median, and by about 0.3 e at most, in perchlorates, where our DFT code's match a calculation with all the electrons."}, "notes": ["Sites are numbered by element in the order of the structure's list, and are given only where an element's atoms differ by 0.05 e or more.", "A Bader charge is not an oxidation state: in a salt it's usually smaller, and in an alloy it also counts how the atoms share the space.", "Our own script averages the atoms' charges, and gives any maximum of the density on a bond between two like atoms of a non-metal or metalloid to those atoms.", "Electrons between the atoms, as in an electride, count as an atom's unless the density has a maximum there.", "The values leave out spin–orbit coupling.", "The remaining notes are on the crystal's structure and ground state.", "r²SCAN can give a metal moments that are too large, or that the real one lacks, and can choose the wrong order."], "values": {"mean_charges_e": {"Ti": 0.77, "V": 0.07, "Sn": -1.61}, "charges_of_unlike_sites_e": {"Ti1": 0.71, "Ti2": 0.83}, "mean_basin_volumes_Å3": {"Ti": 13.3, "V": 16.0, "Sn": 26.8}}, "structure": {"cell": {"a": 5.074, "b": 7.387, "c": 7.401}, "sites": [["Ti", "4a", 0, 0, 0], ["Ti", "4b", 0.25, 0.1235, 0.3745], ["V", "4b", 0.25, 0.3785, 0.1166], ["Sn", "4b", 0.25, 0.2466, 0.7479]], "relaxed_in": "r²SCAN", "starting_structure": "a calculated one from the Open Quantum Materials Database"}, "ground_state": {"method": "r²SCAN", "program": "our DFT code", "energy_above_hull_meV_per_atom": 66, "magnetic_order": "antiferromagnetic"}, "run_times": {"this_property": ["Our DFT code, r²SCAN single point with Bader charges (16 atoms, 350 k-points, spin-polarised): 89 s on 16 vCPUs (Intel Xeon)."]}}